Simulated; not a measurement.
{"material": "amorphous Zr₀.₈Al₀.₂O₁.₃₈N₀.₃₅ on GaN", "family": "amorphous insulators on GaN and silicon carbide", "design": {"channel": "GaN", "host": "Zr", "guest": "Al", "share": 0.2, "nitrogen": 0.2}, "what": "one periodic stack of amorphous Zr₀.₈Al₀.₂O₁.₃₈N₀.₃₅ and GaN(0001), with two interfaces", "formula": "Al8Ga120Zr33H18N136O63", "method": "Quenched from the melt with the learned potential PET-MAD, and partly relaxed in r²SCAN with the channel's inner planes held. The barriers use this stack's line-up, HSE06 edges for the channel, and dielectric-dependent PBE0 edges for the vibrating glass. The channel is two mirrored halves, whose backs are capped with hydrogen and face each other across a gap.", "check_against_measurements": {"summary": "Barriers for holes were compared with 18 photoemission values from three groups, mostly of simple oxides on GaN. A change of insulator within one group's values was 0.63 eV off, against 1.03 eV for predicting no change, but among the metal oxides alone it was hardly better than predicting no change. Barriers for electrons failed the same check (1.6 eV off, no better than no change), and oxynitrides, the interface's own dipole and the other properties are unchecked.", "properties": {"barrier for holes": {"bar": "missed, with an error in a change of 0.63 eV, where 0.5 was allowed and predicting no change gives 1.03", "least_change_taken_as_resolved": "0.65 eV"}}, "failed": {"barrier for electrons": "an error in a change of 1.63 eV, against a bar of 0.50 and 1.60 for predicting no change"}}, "known_limit": "Against 12 measured cases on GaN and SiC, ten of this method's conduction edges were within about 0.8 eV, as often high as low. MgO's was about 3 eV too low, and that of an oxide of Al and Ti 1.5 eV too high. So a change in the barrier for electrons between insulators was no better than predicting none.", "caveats": ["By our own rule, a cell is partly crystallised if its cations' strongest Bragg peak is over half a perfect crystal's. Glassy ones have 0.15 to 0.4 of it, and some lie between.", "The hybrid's gaps of these glasses can miss those of real films by about 2 eV either way. Silica's is 9.9 eV against a measured 8.9 (Afanas'ev and Stesmans, 2000), and MgO's barriers on GaN are 2.3 eV for holes and 0.1 for electrons, against a measured 1.2 and 2.8 (Supardan and colleagues, 2019)."], "against_photoemission": "This very pair wasn't compared. In the check's ZrO₂ on GaN, the insulator's conduction edge over the channel's valence edge is 0.32 eV below one group's measured value, and the barrier for holes is 0.75 eV above one group's measured value. Nitrogen moves the valence edge, and this design may miss by another amount.", "quench_ps": 13.8, "partly_crystallised": false, "strongest_bragg_peak_of_the_cations": 0.198, "barriers_ev": {"electrons": 1.034, "holes": 0.225}, "r2scan_gap_at_one_k_point_ev": 1.815, "largest_force_left_ev_angstrom": 0.092, "structure_from_learned_potential": {"lattice_angstrom": [[9.567, 5.524, 0.0], [-9.567, 5.524, 0.0], [0.0, 0.0, 44.717]], "sites_fractional": [["Ga", 0.9976, 0.4904, 0.6244], ["Ga", 0.1737, 0.8389, 0.6267], ["Ga", 0.0034, 0.9987, 0.6287], ["Ga", 0.1734, 0.3334, 0.6299], ["Ga", 0.3289, 0.6645, 0.6253], ["Ga", 0.3384, 0.1708, 0.6284], ["Ga", 0.5087, 0.5028, 0.6266], ["Ga", 0.6596, 0.8274, 0.6264], ["Ga", 0.5043, 0.0043, 0.6267], ["Ga", 0.6722, 0.3352, 0.6254], ["Ga", 0.8577, 0.6709, 0.6306], ["Ga", 0.8369, 0.1599, 0.6286], ["N", 0.1624, 0.6655, 0.6123], ["N", 0.3398, 0.0053, 0.6129], ["N", 0.1695, 0.1665, 0.6139], ["N", 0.3384, 0.5012, 0.6136], ["N", 0.4973, 0.8336, 0.6121], ["N", 0.503, 0.333, 0.6127], ["N", 0.6798, 0.6695, 0.6149], ["N", 0.8329, 0.9929, 0.6142], ["N", 0.6738, 0.1668, 0.6136], ["N", 0.8365, 0.4999, 0.6118], ["N", 0.0075, 0.8375, 0.6127], ["N", 0.0031, 0.3246, 0.6128], ["Ga", 0.1658, 0.667, 0.5688], ["Ga", 0.334, 0.001, 0.5693], ["Ga", 0.1669, 0.1666, 0.5701], ["Ga", 0.3334, 0.4994, 0.5695], ["Ga", 0.4997, 0.8336, 0.5688], ["Ga", 0.4996, 0.3326, 0.5691], ["Ga", 0.6695, 0.6672, 0.5702], ["Ga", 0.8339, 0.9993, 0.5698], ["Ga", 0.6681, 0.1666, 0.5694], ["Ga", 0.8337, 0.5009, 0.5688], ["Ga", 0.0002, 0.8335, 0.5695], ["Ga", 0.0005, 0.3312, 0.5694], ["N", 0.0, 0.5, 0.5551], ["N", 0.1667, 0.8333, 0.5551], ["N", 0.0, 0.0, 0.5551], ["N", 0.1667, 0.3333, 0.5551], ["N", 0.3333, 0.6667, 0.5551], ["N", 0.3333, 0.1667, 0.5551], ["N", 0.5, 0.5, 0.5551], ["N", 0.6667, 0.8333, 0.5551], ["N", 0.5, 0.0, 0.5551], ["N", 0.6667, 0.3333, 0.5551], ["N", 0.8333, 0.6667, 0.5551], ["N", 0.8333, 0.1667, 0.5551], ["Ga", 0.0, 0.5, 0.5113], ["Ga", 0.1667, 0.8333, 0.5113], ["Ga", 0.0, 0.0, 0.5113], ["Ga", 0.1667, 0.3333, 0.5113], ["Ga", 0.3333, 0.6667, 0.5113], ["Ga", 0.3333, 0.1667, 0.5113], ["Ga", 0.5, 0.5, 0.5113], ["Ga", 0.6667, 0.8333, 0.5113], ["Ga", 0.5, 0.0, 0.5113], ["Ga", 0.6667, 0.3333, 0.5113], ["Ga", 0.8333, 0.6667, 0.5113], ["Ga", 0.8333, 0.1667, 0.5113], ["N", 0.1667, 0.6667, 0.497], ["N", 0.3333, 1.0, 0.497], ["N", 0.1667, 0.1667, 0.497], ["N", 0.3333, 0.5, 0.497], ["N", 0.5, 0.8333, 0.497], ["N", 0.5, 0.3333, 0.497], ["N", 0.6667, 0.6667, 0.497], ["N", 0.8333, 1.0, 0.497], ["N", 0.6667, 0.1667, 0.497], ["N", 0.8333, 0.5, 0.497], ["N", 0.0, 0.8333, 0.497], ["N", 1.0, 0.3333, 0.497], ["Ga", 0.1667, 0.6667, 0.4532], ["Ga", 0.3333, 1.0, 0.4532], ["Ga", 0.1667, 0.1667, 0.4532], ["Ga", 0.3333, 0.5, 0.4532], ["Ga", 0.5, 0.8333, 0.4532], ["Ga", 0.5, 0.3333, 0.4532], ["Ga", 0.6667, 0.6667, 0.4532], ["Ga", 0.8333, 1.0, 0.4532], ["Ga", 0.6667, 0.1667, 0.4532], ["Ga", 0.8333, 0.5, 0.4532], ["Ga", 0.0, 0.8333, 0.4532], ["Ga", 1.0, 0.3333, 0.4532], ["N", 0.0, 0.5, 0.4389], ["N", 0.1667, 0.8333, 0.4389], ["N", 0.0, 0.0, 0.4389], ["N", 0.1667, 0.3333, 0.4389], ["N", 0.3333, 0.6667, 0.4389], ["N", 0.3333, 0.1667, 0.4389], ["N", 0.5, 0.5, 0.4389], ["N", 0.6667, 0.8333, 0.4389], ["N", 0.5, 0.0, 0.4389], ["N", 0.6667, 0.3333, 0.4389], ["N", 0.8333, 0.6667, 0.4389], ["N", 0.8333, 0.1667, 0.4389], ["Ga", 0.0, 0.5, 0.3951], ["Ga", 0.1667, 0.8333, 0.3951], ["Ga", 0.0, 0.0, 0.3951], ["Ga", 0.1667, 0.3333, 0.3951], ["Ga", 0.3333, 0.6667, 0.3951], ["Ga", 0.3333, 0.1667, 0.3951], ["Ga", 0.5, 0.5, 0.3951], ["Ga", 0.6667, 0.8333, 0.3951], ["Ga", 0.5, 0.0, 0.3951], ["Ga", 0.6667, 0.3333, 0.3951], ["Ga", 0.8333, 0.6667, 0.3951], ["Ga", 0.8333, 0.1667, 0.3951], ["N", 0.1667, 0.6667, 0.3808], ["N", 0.3333, 1.0, 0.3808], ["N", 0.1667, 0.1667, 0.3808], ["N", 0.3333, 0.5, 0.3808], ["N", 0.5, 0.8333, 0.3808], ["N", 0.5, 0.3333, 0.3808], ["N", 0.6667, 0.6667, 0.3808], ["N", 0.8333, 1.0, 0.3808], ["N", 0.6667, 0.1667, 0.3808], ["N", 0.8333, 0.5, 0.3808], ["N", 0.0, 0.8333, 0.3808], ["N", 1.0, 0.3333, 0.3808], ["H", 0.3333, 1.0, 0.358], ["H", 0.1667, 0.1667, 0.358], ["H", 0.3333, 0.5, 0.358], ["H", 0.5, 0.8333, 0.358], ["H", 0.6667, 0.6667, 0.358], ["H", 0.6667, 0.1667, 0.358], ["H", 0.8333, 0.5, 0.358], ["H", 0.0, 0.8333, 0.358], ["H", 1.0, 0.3333, 0.358], ["Ga", 0.005, 0.5008, 0.0012], ["Ga", 0.169, 0.8355, 0.001], ["Ga", 0.0, 0.0042, 0.0009], ["Ga", 0.1699, 0.3335, 0.9989], ["Ga", 0.3354, 0.6686, 0.9991], ["Ga", 0.3339, 0.1681, 0.0031], ["Ga", 0.5014, 0.5029, 0.9986], ["Ga", 0.6669, 0.8329, 0.9981], ["Ga", 0.4999, 0.0029, 0.0004], ["Ga", 0.6704, 0.3427, 0.0021], ["Ga", 0.8367, 0.6697, 0.9992], ["Ga", 0.8292, 0.1689, 0.0017], ["N", 0.1694, 0.6678, 0.0147], ["N", 0.3349, 0.0015, 0.0154], ["N", 0.1652, 0.1677, 0.0153], ["N", 0.3347, 0.5014, 0.0139], ["N", 0.5025, 0.8363, 0.0135], ["N", 0.5027, 0.3395, 0.0149], ["N", 0.6691, 0.6673, 0.0134], ["N", 0.8296, 0.0003, 0.0141], ["N", 0.6642, 0.171, 0.0146], ["N", 0.8405, 0.5065, 0.0146], ["N", 0.0013, 0.8367, 0.0137], ["N", 0.0017, 0.3329, 0.0143], ["Ga", 0.1676, 0.6668, 0.0582], ["Ga", 0.3338, 1.0, 0.0587], ["Ga", 0.166, 0.1671, 0.0585], ["Ga", 0.3336, 0.5001, 0.0576], ["Ga", 0.5006, 0.8335, 0.0575], ["Ga", 0.5006, 0.3351, 0.0584], ["Ga", 0.6668, 0.6665, 0.0574], ["Ga", 0.8322, 0.9993, 0.0579], ["Ga", 0.666, 0.1669, 0.0584], ["Ga", 0.8348, 0.5015, 0.0584], ["Ga", 0.0001, 0.8337, 0.0579], ["Ga", 0.0009, 0.3334, 0.0581], ["N", 0.0, 0.5, 0.0724], ["N", 0.1667, 0.8333, 0.0724], ["N", 0.0, 0.0, 0.0724], ["N", 0.1667, 0.3333, 0.0724], ["N", 0.3333, 0.6667, 0.0724], ["N", 0.3333, 0.1667, 0.0724], ["N", 0.5, 0.5, 0.0724], ["N", 0.6667, 0.8333, 0.0724], ["N", 0.5, 0.0, 0.0724], ["N", 0.6667, 0.3333, 0.0724], ["N", 0.8333, 0.6667, 0.0724], ["N", 0.8333, 0.1667, 0.0724], ["Ga", 0.0, 0.5, 0.1162], ["Ga", 0.1667, 0.8333, 0.1162], ["Ga", 0.0, 0.0, 0.1162], ["Ga", 0.1667, 0.3333, 0.1162], ["Ga", 0.3333, 0.6667, 0.1162], ["Ga", 0.3333, 0.1667, 0.1162], ["Ga", 0.5, 0.5, 0.1162], ["Ga", 0.6667, 0.8333, 0.1162], ["Ga", 0.5, 0.0, 0.1162], ["Ga", 0.6667, 0.3333, 0.1162], ["Ga", 0.8333, 0.6667, 0.1162], ["Ga", 0.8333, 0.1667, 0.1162], ["N", 0.1667, 0.6667, 0.1305], ["N", 0.3333, 1.0, 0.1305], ["N", 0.1667, 0.1667, 0.1305], ["N", 0.3333, 0.5, 0.1305], ["N", 0.5, 0.8333, 0.1305], ["N", 0.5, 0.3333, 0.1305], ["N", 0.6667, 0.6667, 0.1305], ["N", 0.8333, 1.0, 0.1305], ["N", 0.6667, 0.1667, 0.1305], ["N", 0.8333, 0.5, 0.1305], ["N", 0.0, 0.8333, 0.1305], ["N", 1.0, 0.3333, 0.1305], ["Ga", 0.1667, 0.6667, 0.1742], ["Ga", 0.3333, 1.0, 0.1742], ["Ga", 0.1667, 0.1667, 0.1742], ["Ga", 0.3333, 0.5, 0.1742], ["Ga", 0.5, 0.8333, 0.1742], ["Ga", 0.5, 0.3333, 0.1742], ["Ga", 0.6667, 0.6667, 0.1742], ["Ga", 0.8333, 1.0, 0.1742], ["Ga", 0.6667, 0.1667, 0.1742], ["Ga", 0.8333, 0.5, 0.1742], ["Ga", 0.0, 0.8333, 0.1742], ["Ga", 1.0, 0.3333, 0.1742], ["N", 0.0, 0.5, 0.1886], ["N", 0.1667, 0.8333, 0.1886], ["N", 0.0, 0.0, 0.1886], ["N", 0.1667, 0.3333, 0.1886], ["N", 0.3333, 0.6667, 0.1886], ["N", 0.3333, 0.1667, 0.1886], ["N", 0.5, 0.5, 0.1886], ["N", 0.6667, 0.8333, 0.1886], ["N", 0.5, 0.0, 0.1886], ["N", 0.6667, 0.3333, 0.1886], ["N", 0.8333, 0.6667, 0.1886], ["N", 0.8333, 0.1667, 0.1886], ["Ga", 0.0, 0.5, 0.2323], ["Ga", 0.1667, 0.8333, 0.2323], ["Ga", 0.0, 0.0, 0.2323], ["Ga", 0.1667, 0.3333, 0.2323], ["Ga", 0.3333, 0.6667, 0.2323], ["Ga", 0.3333, 0.1667, 0.2323], ["Ga", 0.5, 0.5, 0.2323], ["Ga", 0.6667, 0.8333, 0.2323], ["Ga", 0.5, 0.0, 0.2323], ["Ga", 0.6667, 0.3333, 0.2323], ["Ga", 0.8333, 0.6667, 0.2323], ["Ga", 0.8333, 0.1667, 0.2323], ["N", 0.1667, 0.6667, 0.2466], ["N", 0.3333, 1.0, 0.2466], ["N", 0.1667, 0.1667, 0.2466], ["N", 0.3333, 0.5, 0.2466], ["N", 0.5, 0.8333, 0.2466], ["N", 0.5, 0.3333, 0.2466], ["N", 0.6667, 0.6667, 0.2466], ["N", 0.8333, 1.0, 0.2466], ["N", 0.6667, 0.1667, 0.2466], ["N", 0.8333, 0.5, 0.2466], ["N", 0.0, 0.8333, 0.2466], ["N", 1.0, 0.3333, 0.2466], ["H", 0.3333, 1.0, 0.2694], ["H", 0.1667, 0.1667, 0.2694], ["H", 0.3333, 0.5, 0.2694], ["H", 0.5, 0.8333, 0.2694], ["H", 0.6667, 0.6667, 0.2694], ["H", 0.6667, 0.1667, 0.2694], ["H", 0.8333, 0.5, 0.2694], ["H", 0.0, 0.8333, 0.2694], ["H", 1.0, 0.3333, 0.2694], ["O", 0.2737, 0.1006, 0.7777], ["O", 0.2284, 0.2005, 0.8962], ["O", 0.7235, 0.0132, 0.7902], ["Zr", 0.5848, 0.1877, 0.6992], ["Al", 0.6137, 0.1574, 0.8598], ["Zr", 0.1825, 0.508, 0.9326], ["O", 0.1566, 0.6649, 0.9096], ["O", 0.184, 0.9931, 0.8522], ["Zr", 0.7801, 0.873, 0.7665], ["O", 0.1312, 0.2772, 0.7854], ["N", 0.9678, 0.9979, 0.79], ["O", 0.6133, 0.5294, 0.856], ["Zr", 0.7173, 0.5274, 0.6897], ["Al", 0.0163, 0.9715, 0.8639], ["N", 0.8103, 0.5512, 0.8125], ["O", 0.4674, 0.2346, 0.912], ["O", 0.6822, 0.3437, 0.6668], ["Zr", 0.0585, 0.4134, 0.761], ["O", 0.1751, 0.8522, 0.7917], ["N", 0.0071, 0.8849, 0.8999], ["O", 0.49, 0.5101, 0.9559], ["O", 0.8856, 0.6087, 0.8916], ["O", 0.5119, 0.0112, 0.6697], ["N", 0.0212, 0.5697, 0.7819], ["Zr", 0.131, 0.3, 0.8689], ["O", 0.7478, 0.2266, 0.7236], ["O", 0.2634, 0.5547, 0.7756], ["Al", 0.7775, 0.6607, 0.8715], ["Al", 0.4587, 0.8364, 0.6815], ["Zr", 0.2973, 0.9081, 0.7466], ["O", 0.5307, 0.4979, 0.6676], ["O", 0.6104, 0.8308, 0.6672], ["O", 0.3545, 0.5076, 0.9075], ["Zr", 0.8679, 0.5121, 0.933], ["N", 0.1667, 0.3284, 0.9558], ["O", 0.8162, 0.1792, 0.96], ["Zr", 0.6639, 0.9331, 0.8852], ["Zr", 0.6771, 0.1636, 0.7682], ["Zr", 0.9488, 0.7811, 0.7213], ["N", 0.397, 0.8375, 0.7767], ["O", 0.4538, 0.1629, 0.8554], ["O", 0.8534, 0.6745, 0.9565], ["Zr", 0.9302, 0.4456, 0.8242], ["Zr", 0.3001, 0.439, 0.8078], ["Al", 0.1796, 0.0122, 0.6826], ["N", 0.9858, 0.1112, 0.8529], ["O", 0.6203, 0.7946, 0.8504], ["O", 0.0122, 0.9848, 0.6706], ["O", 0.6924, 0.374, 0.9607], ["O", 0.2935, 0.9429, 0.8993], ["N", 0.1874, 0.3364, 0.6725], ["O", 0.3403, 0.1907, 0.9632], ["O", 0.8468, 0.1318, 0.6709], ["Zr", 0.3671, 0.3899, 0.6972], ["Zr", 0.457, 0.264, 0.7582], ["O", 0.6614, 0.8014, 0.9568], ["O", 0.4173, 0.5618, 0.7203], ["Zr", 0.543, 0.8649, 0.8153], ["N", 0.865, 0.7303, 0.7655], ["O", 0.3771, 0.6398, 0.8292], ["O", 0.335, 0.4035, 0.8511], ["O", 0.6029, 0.0782, 0.8963], ["Zr", 0.1017, 0.7788, 0.8816], ["Zr", 0.9635, 0.1734, 0.9378], ["N", 0.0892, 0.3951, 0.833], ["Zr", 0.478, 0.6001, 0.8681], ["Zr", 0.6189, 0.3887, 0.82], ["Zr", 0.462, 0.7266, 0.7462], ["Zr", 0.7814, 0.9314, 0.6955], ["O", 0.1947, 0.8384, 0.9608], ["O", 0.8358, 0.0076, 0.9104], ["O", 0.3088, 0.6938, 0.6654], ["O", 0.3746, 0.8129, 0.7166], ["O", 0.0808, 0.489, 0.7188], ["Zr", 0.2242, 0.6942, 0.8045], ["Zr", 0.3332, 0.8469, 0.9345], ["O", 0.5454, 0.3531, 0.7144], ["O", 0.7806, 0.339, 0.9109], ["O", 0.5824, 0.7366, 0.7839], ["O", 0.331, 0.1663, 0.6708], ["O", 0.4991, 0.0136, 0.9577], ["Zr", 0.9674, 0.7614, 0.806], ["O", 0.0777, 0.675, 0.8398], ["N", 0.8746, 0.2905, 0.7887], ["O", 0.2971, 0.2774, 0.7365], ["O", 0.9245, 0.9584, 0.7304], ["O", 0.0411, 0.3321, 0.9051], ["O", 0.4517, 0.3919, 0.7963], ["O", 0.0202, 0.232, 0.7333], ["O", 0.898, 0.7996, 0.8467], ["Zr", 0.1098, 0.6519, 0.6867], ["O", 0.4941, 0.7771, 0.9054], ["O", 0.7618, 0.7344, 0.6998], ["N", 0.9191, 0.65, 0.6709], ["O", 0.0076, 0.4611, 0.6648], ["O", 0.113, 0.7441, 0.7262], ["Al", 0.5024, 0.6718, 0.9387], ["O", 0.014, 0.4979, 0.9583], ["Zr", 0.6092, 0.2018, 0.9327], ["Zr", 0.0115, 0.3093, 0.6921], ["Al", 0.326, 0.1119, 0.8852], ["O", 0.673, 0.378, 0.7698], ["O", 0.8354, 0.5499, 0.726], ["Zr", 0.1079, 0.1139, 0.7534], ["Zr", 0.9385, 0.1513, 0.8103], ["O", 0.3704, 0.8767, 0.833], ["O", 0.9744, 0.0101, 0.9594], ["O", 0.7387, 0.3235, 0.8464], ["O", 0.6586, 0.036, 0.8453], ["O", 0.6932, 0.7129, 0.8994], ["O", 0.1617, 0.9892, 0.7224], ["Al", 0.8343, 0.5407, 0.7664], ["Zr", 0.3475, 0.3192, 0.9339], ["N", 0.3454, 0.6726, 0.9562], ["Zr", 0.34, 0.0331, 0.8166], ["Zr", 0.859, 0.8377, 0.9309], ["N", 0.6553, 0.8933, 0.7306], ["N", 0.5355, 0.1661, 0.8001], ["O", 0.1931, 0.8667, 0.6685], ["N", 0.4734, 0.0991, 0.7381]]}, "structure_after_r2scan": {"lattice_angstrom": [[9.567, 5.524, 0.0], [-9.567, 5.524, 0.0], [0.0, 0.0, 44.717]], "sites_fractional": [["Ga", 0.9951, 0.4894, 0.6244], ["Ga", 0.1711, 0.838, 0.6268], ["Ga", 0.9989, 0.9967, 0.6286], ["Ga", 0.1694, 0.331, 0.63], ["Ga", 0.326, 0.6638, 0.6257], ["Ga", 0.3346, 0.1685, 0.6287], ["Ga", 0.5047, 0.5011, 0.6267], ["Ga", 0.6555, 0.8257, 0.6263], ["Ga", 0.501, 0.0018, 0.6273], ["Ga", 0.6686, 0.3332, 0.6261], ["Ga", 0.8549, 0.6694, 0.6311], ["Ga", 0.833, 0.1585, 0.6287], ["N", 0.1598, 0.6647, 0.6123], ["N", 0.3375, 0.004, 0.6131], ["N", 0.1663, 0.1644, 0.6138], ["N", 0.3351, 0.5002, 0.6137], ["N", 0.4939, 0.8324, 0.6119], ["N", 0.4997, 0.3313, 0.6129], ["N", 0.6763, 0.6678, 0.615], ["N", 0.8292, 0.9917, 0.6141], ["N", 0.67, 0.1651, 0.6138], ["N", 0.8332, 0.4979, 0.6121], ["N", 0.0046, 0.8358, 0.6127], ["N", 0.9998, 0.3231, 0.6128], ["Ga", 0.1656, 0.667, 0.5689], ["Ga", 0.3339, 0.001, 0.5695], ["Ga", 0.1666, 0.1664, 0.5702], ["Ga", 0.333, 0.4993, 0.5697], ["Ga", 0.4991, 0.8336, 0.5688], ["Ga", 0.4992, 0.3324, 0.5694], ["Ga", 0.6693, 0.667, 0.5704], ["Ga", 0.8334, 0.9991, 0.5699], ["Ga", 0.6676, 0.1664, 0.5697], ["Ga", 0.8332, 0.5007, 0.5691], ["Ga", 0.9998, 0.8332, 0.5696], ["Ga", 0.0003, 0.331, 0.5695], ["N", 0.0, 0.5, 0.5551], ["N", 0.1667, 0.8333, 0.5551], ["N", 0.0, 0.0, 0.5551], ["N", 0.1667, 0.3333, 0.5551], ["N", 0.3333, 0.6667, 0.5551], ["N", 0.3333, 0.1667, 0.5551], ["N", 0.5, 0.5, 0.5551], ["N", 0.6667, 0.8333, 0.5551], ["N", 0.5, 0.0, 0.5551], ["N", 0.6667, 0.3333, 0.5551], ["N", 0.8333, 0.6667, 0.5551], ["N", 0.8333, 0.1667, 0.5551], ["Ga", 0.0, 0.5, 0.5113], ["Ga", 0.1667, 0.8333, 0.5113], ["Ga", 0.0, 0.0, 0.5113], ["Ga", 0.1667, 0.3333, 0.5113], ["Ga", 0.3333, 0.6667, 0.5113], ["Ga", 0.3333, 0.1667, 0.5113], ["Ga", 0.5, 0.5, 0.5113], ["Ga", 0.6667, 0.8333, 0.5113], ["Ga", 0.5, 0.0, 0.5113], ["Ga", 0.6667, 0.3333, 0.5113], ["Ga", 0.8333, 0.6667, 0.5113], ["Ga", 0.8333, 0.1667, 0.5113], ["N", 0.1667, 0.6667, 0.497], ["N", 0.3333, 1.0, 0.497], ["N", 0.1667, 0.1667, 0.497], ["N", 0.3333, 0.5, 0.497], ["N", 0.5, 0.8333, 0.497], ["N", 0.5, 0.3333, 0.497], ["N", 0.6667, 0.6667, 0.497], ["N", 0.8333, 1.0, 0.497], ["N", 0.6667, 0.1667, 0.497], ["N", 0.8333, 0.5, 0.497], ["N", 0.0, 0.8333, 0.497], ["N", 1.0, 0.3333, 0.497], ["Ga", 0.1667, 0.6667, 0.4532], ["Ga", 0.3333, 1.0, 0.4532], ["Ga", 0.1667, 0.1667, 0.4532], ["Ga", 0.3333, 0.5, 0.4532], ["Ga", 0.5, 0.8333, 0.4532], ["Ga", 0.5, 0.3333, 0.4532], ["Ga", 0.6667, 0.6667, 0.4532], ["Ga", 0.8333, 1.0, 0.4532], ["Ga", 0.6667, 0.1667, 0.4532], ["Ga", 0.8333, 0.5, 0.4532], ["Ga", 0.0, 0.8333, 0.4532], ["Ga", 1.0, 0.3333, 0.4532], ["N", 0.0, 0.5, 0.4389], ["N", 0.1667, 0.8333, 0.4389], ["N", 0.0, 0.0, 0.4389], ["N", 0.1667, 0.3333, 0.4389], ["N", 0.3333, 0.6667, 0.4389], ["N", 0.3333, 0.1667, 0.4389], ["N", 0.5, 0.5, 0.4389], ["N", 0.6667, 0.8333, 0.4389], ["N", 0.5, 0.0, 0.4389], ["N", 0.6667, 0.3333, 0.4389], ["N", 0.8333, 0.6667, 0.4389], ["N", 0.8333, 0.1667, 0.4389], ["Ga", 0.0, 0.5, 0.3951], ["Ga", 0.1667, 0.8333, 0.3951], ["Ga", 0.0, 0.0, 0.3951], ["Ga", 0.1667, 0.3333, 0.3951], ["Ga", 0.3333, 0.6667, 0.3951], ["Ga", 0.3333, 0.1667, 0.3951], ["Ga", 0.5, 0.5, 0.3951], ["Ga", 0.6667, 0.8333, 0.3951], ["Ga", 0.5, 0.0, 0.3951], ["Ga", 0.6667, 0.3333, 0.3951], ["Ga", 0.8333, 0.6667, 0.3951], ["Ga", 0.8333, 0.1667, 0.3951], ["N", 0.1667, 0.6667, 0.3808], ["N", 0.3333, 1.0, 0.3808], ["N", 0.1667, 0.1667, 0.3808], ["N", 0.3333, 0.5, 0.3808], ["N", 0.5, 0.8333, 0.3808], ["N", 0.5, 0.3333, 0.3808], ["N", 0.6667, 0.6667, 0.3808], ["N", 0.8333, 1.0, 0.3808], ["N", 0.6667, 0.1667, 0.3808], ["N", 0.8333, 0.5, 0.3808], ["N", 0.0, 0.8333, 0.3808], ["N", 1.0, 0.3333, 0.3808], ["H", 0.3333, 1.0, 0.358], ["H", 0.1667, 0.1667, 0.358], ["H", 0.3333, 0.5, 0.358], ["H", 0.5, 0.8333, 0.358], ["H", 0.6667, 0.6667, 0.358], ["H", 0.6667, 0.1667, 0.358], ["H", 0.8333, 0.5, 0.358], ["H", 0.0, 0.8333, 0.358], ["H", 1.0, 0.3333, 0.358], ["Ga", 0.0021, 0.5007, 0.0012], ["Ga", 0.1682, 0.8351, 0.0004], ["Ga", 0.9975, 0.0021, 0.0003], ["Ga", 0.1679, 0.3344, 0.9987], ["Ga", 0.3323, 0.6682, 0.9988], ["Ga", 0.336, 0.1697, 0.0013], ["Ga", 0.4996, 0.5031, 0.9986], ["Ga", 0.6634, 0.8317, 0.9982], ["Ga", 0.4987, 0.0028, 0.9997], ["Ga", 0.6674, 0.3412, 0.0026], ["Ga", 0.8341, 0.6684, 0.9992], ["Ga", 0.8306, 0.1692, 0.0017], ["N", 0.1668, 0.6674, 0.0147], ["N", 0.3341, 0.0026, 0.0149], ["N", 0.1661, 0.1669, 0.014], ["N", 0.3333, 0.5018, 0.014], ["N", 0.5002, 0.8364, 0.0134], ["N", 0.5006, 0.3399, 0.0152], ["N", 0.6674, 0.6672, 0.0136], ["N", 0.8284, 0.999, 0.0142], ["N", 0.6639, 0.1702, 0.0144], ["N", 0.838, 0.5055, 0.0147], ["N", 0.0001, 0.8357, 0.0134], ["N", 0.0014, 0.3343, 0.0147], ["Ga", 0.1673, 0.6668, 0.058], ["Ga", 0.3337, 0.0004, 0.0582], ["Ga", 0.1665, 0.167, 0.0578], ["Ga", 0.3334, 0.5002, 0.0575], ["Ga", 0.5002, 0.8336, 0.0574], ["Ga", 0.4998, 0.3349, 0.0584], ["Ga", 0.6664, 0.6664, 0.0574], ["Ga", 0.832, 0.9991, 0.0578], ["Ga", 0.6658, 0.1665, 0.0582], ["Ga", 0.8346, 0.5015, 0.0584], ["Ga", 0.0001, 0.8336, 0.0576], ["Ga", 0.001, 0.3337, 0.0581], ["N", 0.0, 0.5, 0.0724], ["N", 0.1667, 0.8333, 0.0724], ["N", 0.0, 0.0, 0.0724], ["N", 0.1667, 0.3333, 0.0724], ["N", 0.3333, 0.6667, 0.0724], ["N", 0.3333, 0.1667, 0.0724], ["N", 0.5, 0.5, 0.0724], ["N", 0.6667, 0.8333, 0.0724], ["N", 0.5, 0.0, 0.0724], ["N", 0.6667, 0.3333, 0.0724], ["N", 0.8333, 0.6667, 0.0724], ["N", 0.8333, 0.1667, 0.0724], ["Ga", 0.0, 0.5, 0.1162], ["Ga", 0.1667, 0.8333, 0.1162], ["Ga", 0.0, 0.0, 0.1162], ["Ga", 0.1667, 0.3333, 0.1162], ["Ga", 0.3333, 0.6667, 0.1162], ["Ga", 0.3333, 0.1667, 0.1162], ["Ga", 0.5, 0.5, 0.1162], ["Ga", 0.6667, 0.8333, 0.1162], ["Ga", 0.5, 0.0, 0.1162], ["Ga", 0.6667, 0.3333, 0.1162], ["Ga", 0.8333, 0.6667, 0.1162], ["Ga", 0.8333, 0.1667, 0.1162], ["N", 0.1667, 0.6667, 0.1305], ["N", 0.3333, 1.0, 0.1305], ["N", 0.1667, 0.1667, 0.1305], ["N", 0.3333, 0.5, 0.1305], ["N", 0.5, 0.8333, 0.1305], ["N", 0.5, 0.3333, 0.1305], ["N", 0.6667, 0.6667, 0.1305], ["N", 0.8333, 1.0, 0.1305], ["N", 0.6667, 0.1667, 0.1305], ["N", 0.8333, 0.5, 0.1305], ["N", 0.0, 0.8333, 0.1305], ["N", 1.0, 0.3333, 0.1305], ["Ga", 0.1667, 0.6667, 0.1742], ["Ga", 0.3333, 1.0, 0.1742], ["Ga", 0.1667, 0.1667, 0.1742], ["Ga", 0.3333, 0.5, 0.1742], ["Ga", 0.5, 0.8333, 0.1742], ["Ga", 0.5, 0.3333, 0.1742], ["Ga", 0.6667, 0.6667, 0.1742], ["Ga", 0.8333, 1.0, 0.1742], ["Ga", 0.6667, 0.1667, 0.1742], ["Ga", 0.8333, 0.5, 0.1742], ["Ga", 0.0, 0.8333, 0.1742], ["Ga", 1.0, 0.3333, 0.1742], ["N", 0.0, 0.5, 0.1886], ["N", 0.1667, 0.8333, 0.1886], ["N", 0.0, 0.0, 0.1886], ["N", 0.1667, 0.3333, 0.1886], ["N", 0.3333, 0.6667, 0.1886], ["N", 0.3333, 0.1667, 0.1886], ["N", 0.5, 0.5, 0.1886], ["N", 0.6667, 0.8333, 0.1886], ["N", 0.5, 0.0, 0.1886], ["N", 0.6667, 0.3333, 0.1886], ["N", 0.8333, 0.6667, 0.1886], ["N", 0.8333, 0.1667, 0.1886], ["Ga", 0.0, 0.5, 0.2323], ["Ga", 0.1667, 0.8333, 0.2323], ["Ga", 0.0, 0.0, 0.2323], ["Ga", 0.1667, 0.3333, 0.2323], ["Ga", 0.3333, 0.6667, 0.2323], ["Ga", 0.3333, 0.1667, 0.2323], ["Ga", 0.5, 0.5, 0.2323], ["Ga", 0.6667, 0.8333, 0.2323], ["Ga", 0.5, 0.0, 0.2323], ["Ga", 0.6667, 0.3333, 0.2323], ["Ga", 0.8333, 0.6667, 0.2323], ["Ga", 0.8333, 0.1667, 0.2323], ["N", 0.1667, 0.6667, 0.2466], ["N", 0.3333, 1.0, 0.2466], ["N", 0.1667, 0.1667, 0.2466], ["N", 0.3333, 0.5, 0.2466], ["N", 0.5, 0.8333, 0.2466], ["N", 0.5, 0.3333, 0.2466], ["N", 0.6667, 0.6667, 0.2466], ["N", 0.8333, 1.0, 0.2466], ["N", 0.6667, 0.1667, 0.2466], ["N", 0.8333, 0.5, 0.2466], ["N", 0.0, 0.8333, 0.2466], ["N", 1.0, 0.3333, 0.2466], ["H", 0.3333, 1.0, 0.2694], ["H", 0.1667, 0.1667, 0.2694], ["H", 0.3333, 0.5, 0.2694], ["H", 0.5, 0.8333, 0.2694], ["H", 0.6667, 0.6667, 0.2694], ["H", 0.6667, 0.1667, 0.2694], ["H", 0.8333, 0.5, 0.2694], ["H", 0.0, 0.8333, 0.2694], ["H", 1.0, 0.3333, 0.2694], ["O", 0.2516, 0.0965, 0.7779], ["O", 0.1978, 0.1949, 0.8982], ["O", 0.7003, 0.0088, 0.7901], ["Zr", 0.5659, 0.1814, 0.6995], ["Al", 0.5885, 0.1566, 0.8606], ["Zr", 0.1703, 0.5108, 0.9334], ["O", 0.1528, 0.6656, 0.9085], ["O", 0.1613, 0.9929, 0.8528], ["Zr", 0.7588, 0.8676, 0.7661], ["O", 0.1093, 0.2728, 0.786], ["N", 0.9453, 0.9944, 0.7901], ["O", 0.599, 0.5312, 0.8552], ["Zr", 0.7063, 0.523, 0.69], ["Al", 0.9896, 0.964, 0.8636], ["N", 0.7903, 0.5469, 0.8119], ["O", 0.4463, 0.2478, 0.9073], ["O", 0.6714, 0.3395, 0.6673], ["Zr", 0.0395, 0.4108, 0.7613], ["O", 0.154, 0.8473, 0.7922], ["N", 0.9793, 0.8722, 0.899], ["O", 0.4825, 0.5083, 0.9564], ["O", 0.8685, 0.6013, 0.8922], ["O", 0.5034, 0.0067, 0.6702], ["N", 0.0031, 0.5663, 0.7823], ["Zr", 0.1088, 0.2985, 0.8685], ["O", 0.7269, 0.2214, 0.7248], ["O", 0.2448, 0.5495, 0.7757], ["Al", 0.7611, 0.6573, 0.8727], ["Al", 0.4517, 0.8327, 0.683], ["Zr", 0.277, 0.9025, 0.747], ["O", 0.5206, 0.4948, 0.6676], ["O", 0.6018, 0.8283, 0.6666], ["O", 0.355, 0.5134, 0.9087], ["Zr", 0.8491, 0.5015, 0.933], ["N", 0.1632, 0.3267, 0.9558], ["O", 0.8313, 0.1821, 0.9607], ["Zr", 0.6449, 0.9397, 0.8859], ["Zr", 0.6581, 0.1632, 0.769], ["Zr", 0.9327, 0.7774, 0.7212], ["N", 0.3759, 0.8323, 0.7774], ["O", 0.4278, 0.1583, 0.8546], ["O", 0.8428, 0.6693, 0.9568], ["Zr", 0.9079, 0.4405, 0.8244], ["Zr", 0.2789, 0.4339, 0.8081], ["Al", 0.1693, 0.0086, 0.6828], ["N", 0.9629, 0.1079, 0.8535], ["O", 0.6002, 0.7966, 0.852], ["O", 0.0037, 0.9821, 0.6702], ["O", 0.6797, 0.3704, 0.9615], ["O", 0.2719, 0.946, 0.9002], ["N", 0.1786, 0.3325, 0.6724], ["O", 0.3725, 0.2008, 0.9611], ["O", 0.8393, 0.1321, 0.6708], ["Zr", 0.357, 0.3879, 0.6974], ["Zr", 0.4365, 0.2592, 0.7581], ["O", 0.6498, 0.7961, 0.9571], ["O", 0.4005, 0.5581, 0.7202], ["Zr", 0.5221, 0.8627, 0.8159], ["N", 0.8449, 0.7276, 0.7654], ["O", 0.3601, 0.6365, 0.8294], ["O", 0.3148, 0.3984, 0.8517], ["O", 0.5695, 0.0743, 0.8972], ["Zr", 0.0864, 0.7755, 0.8819], ["Zr", 0.9632, 0.1668, 0.9363], ["N", 0.073, 0.3984, 0.8333], ["Zr", 0.4638, 0.5969, 0.8677], ["Zr", 0.598, 0.3855, 0.8196], ["Zr", 0.4392, 0.7188, 0.7469], ["Zr", 0.7678, 0.9283, 0.6956], ["O", 0.196, 0.8378, 0.9604], ["O", 0.8155, 0.9997, 0.9109], ["O", 0.3034, 0.6932, 0.6655], ["O", 0.3536, 0.8052, 0.7167], ["O", 0.0674, 0.4866, 0.7191], ["Zr", 0.2037, 0.6889, 0.8054], ["Zr", 0.3323, 0.8494, 0.9326], ["O", 0.5292, 0.3496, 0.7147], ["O", 0.7465, 0.3282, 0.9116], ["O", 0.5631, 0.7343, 0.7841], ["O", 0.3237, 0.1615, 0.671], ["O", 0.4939, 0.0145, 0.9573], ["Zr", 0.9464, 0.7578, 0.806], ["O", 0.0573, 0.6736, 0.8404], ["N", 0.8547, 0.287, 0.7896], ["O", 0.2783, 0.2733, 0.7361], ["O", 0.907, 0.9544, 0.7305], ["O", 0.0296, 0.3362, 0.9058], ["O", 0.4291, 0.3859, 0.7964], ["O", 0.0034, 0.2291, 0.7332], ["O", 0.8722, 0.7941, 0.8463], ["Zr", 0.1042, 0.6518, 0.6872], ["O", 0.4797, 0.786, 0.9073], ["O", 0.7507, 0.7321, 0.6988], ["N", 0.9095, 0.6468, 0.6717], ["O", 0.0053, 0.4628, 0.6646], ["O", 0.0959, 0.7396, 0.7264], ["Al", 0.4923, 0.667, 0.9376], ["O", 0.0039, 0.4983, 0.9584], ["Zr", 0.5668, 0.2028, 0.933], ["Zr", 0.0035, 0.3088, 0.6918], ["Al", 0.2971, 0.1101, 0.8841], ["O", 0.6519, 0.3729, 0.77], ["O", 0.818, 0.547, 0.7269], ["Zr", 0.0892, 0.1113, 0.7535], ["Zr", 0.9144, 0.1435, 0.8106], ["O", 0.3491, 0.8731, 0.8334], ["O", 0.9678, 0.0019, 0.959], ["O", 0.7146, 0.3215, 0.8468], ["O", 0.6376, 0.0382, 0.8459], ["O", 0.6664, 0.6973, 0.9012], ["O", 0.1438, 0.9847, 0.7223], ["Al", 0.8132, 0.5374, 0.767], ["Zr", 0.337, 0.3236, 0.9337], ["N", 0.336, 0.6697, 0.9563], ["Zr", 0.3175, 0.0295, 0.8165], ["Zr", 0.8384, 0.828, 0.9315], ["N", 0.6318, 0.8808, 0.7294], ["N", 0.5125, 0.1627, 0.8001], ["O", 0.1838, 0.8637, 0.6685], ["N", 0.4511, 0.0933, 0.738]]}, "definitions": "The barrier for holes is the channel's valence edge less the insulator's, and that for electrons is the insulator's conduction edge less the channel's. By our own rule, the glass's valence edge passes over one filled level for every 20 anions, which in oxides usually puts it 0.2 to 0.7 eV under the highest, and with nitrogen can put it further. Its conduction edge passes over up to as many empty levels that are spread over fewer than ten atoms.", "run_times": ["r²SCAN and HSE06 on the channel's crystal (4 atoms): 11 s on 16 vCPUs (Intel Xeon).", "melt, quench and vibrations of the glass with PET-MAD, 6 runs (109 atoms): 1,829 to 2,073 s each on 4 vCPUs (AMD EPYC).", "r²SCAN relaxation of the glass in the DFT code, 6 runs (109 atoms): 206 to 485 s each on 16 vCPUs (AMD EPYC, Intel Xeon).", "levels of the glass in the DFT code, once with HSE06 and twice with dielectric-dependent PBE0, 6 runs (109 atoms): 236 to 750 s each on 16 vCPUs (AMD EPYC, Intel Xeon).", "melt and quench of the insulator on the channel with PET-MAD, 10 runs (288 atoms): 1,097 to 1,921 s each on 16 vCPUs (AMD EPYC, Intel Xeon).", "r²SCAN relaxation of the stack in the DFT code, 10 runs (378 atoms): 381 to 958 s each on 16 vCPUs (AMD EPYC, Intel Xeon)."]}